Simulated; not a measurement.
{"formula": "SiBr2F10", "space_group": "P2_1/c", "property": "relaxed structure and formation energy", "method": {"name": "r²SCAN+rVV10", "program": "dft", "known_error": "On crystals of molecules or chains in our tests, it missed measured formation enthalpies by 0.07 eV per atom and volumes by 3% on average; but in 131 F-rich crystals, r²SCAN+rVV10, mostly without a U, made every volume smaller than the measured one, by 6% on average. Its competing phases and elements may have used any of our builds. Put on one zero, their energies agreed within 0.13 meV per atom in nine of ten, but about one magnetic run in fifty ended in another state."}, "notes": ["The hull is built from a list of measured and predicted phases of these elements, in the same method. Most of those were relaxed by a learned potential and then loosely by DFT, which in a few left the potential's cell as it was.", "The cohesive energy is relative to free atoms, and not to free molecules.", "A label such as F1 counts that element's sites, in the structure's order.", "Our list of phases has no other structure of this formula, so none was compared.", "In a crystal of molecules, the gap in r²SCAN+rVV10 was typically 35 to 45% narrower than by G₀W₀ in our tests."], "structure": {"cell": {"a": 4.937, "b": 12.602, "c": 6.264, "beta": 114.22}, "sites": [["Si", "2a", 0, 0, 0], ["Br", "4e", 0.3321, 0.1343, 0.6738], ["F", "4e", 0.0227, 0.1798, 0.4329], ["F", "4e", -0.0042, 0.0357, 0.7321], ["F", "4e", 0.2564, 0.5978, 0.5266], ["F", "4e", 0.2701, 0.0841, 0.1343], ["F", "4e", 0.4331, 0.714, 0.9036]], "relaxed_in": "r²SCAN+rVV10", "before_relaxation": {"source": "a guess, made by putting other elements into another crystal's structure, and relaxing or resizing it with learned potentials", "space_group": "P2_1/c", "cell": {"a": 5.022, "b": 13.445, "c": 6.453, "beta": 115.35}, "sites": [["Si", "2a", 0, 0, 0], ["Br", "4e", 0.3255, 0.1314, 0.6905], ["F", "4e", 0.0085, 0.1748, 0.4599], ["F", "4e", 0.0111, 0.0328, 0.7423], ["F", "4e", 0.2375, 0.5975, 0.5271], ["F", "4e", 0.281, 0.0723, 0.1436], ["F", "4e", 0.455, 0.7147, 0.8766]]}}, "values": {"formation_energy_eV_per_atom": -1.896, "energy_above_hull_meV_per_atom": 2, "cohesive_energy_eV_per_atom": 3.18, "band_gap_eV": 3.63, "gap_is_direct": false, "least_direct_gap_eV": 3.72, "density_g_per_cm3": 3.53, "volume_Å3_per_atom": 13.67, "magnetic_order": "none", "dimensions_of_bonding": 0, "is_polar": false, "nearest_neighbours_Å": {"Si–F": 1.64, "Br–F": 1.75}, "neighbours": {"Si": "6 F (2 at 1.64 and 4 at 1.73 Å) [SiF₆ octahedron]", "Br": "4 F (2 at 1.75, 1 at 2.18 and 1 at 2.22 Å, the nearest two 91° apart)", "F1 and F5": "1 Br at 1.75 Å", "F2 and F4": "1 Si at 1.64 to 1.73 Å", "F3": "1 Si at 1.73 Å and 1 Br at 2.18 Å (Si–F–Br 129°)"}, "lowest_mixture_of_other_formulas": [{"formula": "BrF3", "space_group": "Cmc2_1", "share_of_atoms": 0.615, "formation_energy_eV_per_atom": -0.96, "structure_is_from": "the Materials Project"}, {"formula": "SiF4", "space_group": "I-43m", "share_of_atoms": 0.385, "formation_energy_eV_per_atom": -3.401, "structure_is_from": "the Materials Project"}], "energy_above_that_mixture_meV_per_atom": 2}, "notes_on_the_results": {"notes": ["DFT reaches this structure both by itself and after a learned potential has taken the relaxation's first steps. No distortion of lower symmetry was looked for, except any that an order of spins or orbitals brings, so the crystal may be unstable against one.", "Through its 6 F, Si shares corners with 4 Br. Through its 4 F, Br shares corners with 2 Si.", "The strongest bonds, judged by their lengths, form separate SiBr₂F₁₀ groups, and the shortest contact between those is Br–F at 2.22 Å.", "The formation energy is relative to diamond Si, solid Br₂ and F₂ molecules.", "No moments survive from a start with parallel spins.", "The band gap is indirect, from a point near k = (0.04, 0, −0.08) to the zone-boundary point k = (0.5, 0, 0). The least direct gap lies at the zone-boundary point k = (0.5, 0, 0). Here k is in the reciprocal axes of the conventional cell."]}, "run_times": {"relaxation_and_ground_state": ["The learned potential PET-MAD, first guess at the structure, which DFT may not use (26 atoms): 13 s on 4 vCPUs (Intel Xeon).", "r²SCAN+rVV10 single point, 2 runs (26 atoms, 24 k-points, spin-polarised): 10 to 12 s each on 16 vCPUs (Intel Xeon).", "r²SCAN+rVV10 relaxation, 5 runs (26 atoms): from 8 s (20 k-points, 3 steps) to 26 s (24 k-points, 14 steps) on 16 vCPUs (Intel Xeon), summing to 83 s.", "r²SCAN+rVV10 single point with band energies, 3 runs (26 atoms, 24 k-points): from 11 s (bands at 22 k-points) to 22 s (bands at 30 k-points) on 16 vCPUs (Intel Xeon), summing to 54 s.", "Together these used 43 vCPU-minutes."]}}